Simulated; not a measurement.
{"formula": "Y4Ir4Ga", "space_group": "C2/m", "property": "Mössbauer parameters", "of": {"nucleus": "193Ir"}, "method": {"name": "r²SCAN", "program": "dft", "known_error": "These runs use's own PAW data, which differ from the ground state's."}, "notes": ["Spin–orbit coupling is left out, which can move the gradients at and beside Ir. In our tests it moved some heavy elements' by next to nothing, and Bi's in Bi₂Se₃ by over half."], "structure": {"cell": {"a": 10.426, "b": 4.095, "c": 9.463, "beta": 111.13}, "sites": [["Y", "4i", 0.1089, 0, 0.3863], ["Y", "4i", 0.2461, 0, 0.8355], ["Ir", "4i", 0.39, 0, 0.3787], ["Ir", "4i", 0.458, 0, 0.1359], ["Ga", "2a", 0, 0, 0]], "relaxed_in": "r²SCAN", "starting_structure": "a guess, made by putting other elements into another crystal's structure, and relaxing or resizing it with learned potentials"}, "values": {"sites": {"Ir1": {"isomer_shift_mm_per_s": 2.05, "quadrupole_splitting_mm_per_s": 3.93, "Vzz_1e21_V_per_m2": 23.4, "asymmetry": 0.74, "Vzz_axis": "along b"}, "Ir2": {"isomer_shift_mm_per_s": 1.19, "quadrupole_splitting_mm_per_s": -4.92, "Vzz_1e21_V_per_m2": -29.1, "asymmetry": 0.78, "Vzz_axis": "towards a neighbouring Ir"}}, "mean_isomer_shift_mm_per_s": 1.62}, "ground_state": {"method": "r²SCAN", "program": "dft", "energy_above_hull_meV_per_atom": 10, "magnetic_order": "none"}, "notes_on_the_results": {"notes": ["The parameters are for atoms at rest. Velocities are for the γ ray of 73 keV. The splitting has the sign of eQVzz, for the ground level's tabulated quadrupole moment Q of +751 mb (Stone, IAEA, INDC(NDS)-0833, 2021). A site's number counts its element's sites in the structure's order.", "By Löwdin's projections in the DFT code, Ir1's d orbitals hold 8.14 electrons, and dxy + dx²−y² − (dxz + dyz)/2 − dz² is −0.17, with z along the axis of Vzz; Ir2's d orbitals hold 8.18 electrons, and dxy + dx²−y² − (dxz + dyz)/2 − dz² is +0.13, with z along the axis of Vzz. These counts move charge from anions to cations, so they compare only between sites with like neighbours, and to about 0.03 electron. A positive imbalance makes Vzz more positive, but uneven p orbitals, which aren't counted, often outweigh it.", "The isomer shift is against Ir metal, from the density at the nucleus by a straight line that is fitted to the measured shifts of 7 sites. So few sites make the known error itself unsure, and five of them are complex ions, which we calculated in salts of our own choice."]}, "run_times": {"this_property": ["r²SCAN single point with electric field gradients (9 atoms, 2,304 k-points): 46 s on 16 vCPUs (Intel Xeon).", "r²SCAN single point with electric field gradients on a coarser k-mesh as a check (9 atoms, 1,024 k-points): 2.8 min on 4 vCPUs (Intel Xeon).", "r²SCAN single point (9 atoms, 480 k-points): 16 s on 16 vCPUs (AMD EPYC).", "Together these used 28 vCPU-minutes."]}}